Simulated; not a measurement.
{"formula": "La3YNi4", "space_group": "Pmm2", "property": "electric field gradients and quadrupole couplings", "method": {"name": "r²SCAN", "program": "our DFT code", "known_error": "In our tests on 74 crystals, 83 quadrupole couplings of various elements lay typically 10% from the measured ones, and within 25% four times in five, though small ones can be far off."}, "notes": ["The gradients are for atoms at rest. Vzz is the tensor's principal value of largest size. A coupling is the size of eQVzz/h, for the isotope's tabulated quadrupole moment Q (Stone, IAEA, INDC(NDS)-0833, 2021). A site's number counts its element's sites in the structure's order.", "The gradient at Ni1, Ni2, Ni3 and Ni4 is less sure than the known error says. In our repeats of gradients over 0.3 × 10²¹ V/m² that passed our other checks, our DFT code's and VASP's sizes differed by over a quarter at 17 of 48 sites of Ni and 12 of 44 of Ir, against 4% of all others."], "caution": "Some of these results are doubtful; see the notes after them.", "values": {"sites": {"La1": {"Vzz_1e21_V_per_m2": 4.8, "asymmetry": 0.87, "Vzz_axis": "along c (towards a neighbouring Ni)", "isotope": "139La", "quadrupole_coupling_size_MHz": 23.9, "highest_NQR_line_MHz": 4.71}, "La2": {"Vzz_1e21_V_per_m2": -3.75, "asymmetry": 0.23, "Vzz_axis": "along b", "isotope": "139La", "quadrupole_coupling_size_MHz": 18.7, "highest_NQR_line_MHz": 3.98}, "La3": {"Vzz_1e21_V_per_m2": -3.64, "asymmetry": 0.96, "Vzz_axis": "along b", "isotope": "139La", "quadrupole_coupling_size_MHz": 18.1, "highest_NQR_line_MHz": 3.5}, "Y": {"Vzz_1e21_V_per_m2": 3.01, "asymmetry": 1.0}, "Ni1": {"Vzz_1e21_V_per_m2": -5.01, "asymmetry": 0.42, "isotope": "61Ni", "quadrupole_coupling_size_MHz": 19.6, "highest_NQR_line_MHz": 10.1}, "Ni2": {"Vzz_1e21_V_per_m2": 3.99, "asymmetry": 0.11, "isotope": "61Ni", "quadrupole_coupling_size_MHz": 15.6, "highest_NQR_line_MHz": 7.82}, "Ni3": {"Vzz_1e21_V_per_m2": 3.46, "asymmetry": 0.08, "isotope": "61Ni", "quadrupole_coupling_size_MHz": 13.6, "highest_NQR_line_MHz": 6.78}, "Ni4": {"Vzz_1e21_V_per_m2": 3.43, "asymmetry": 0.57, "isotope": "61Ni", "quadrupole_coupling_size_MHz": 13.4, "highest_NQR_line_MHz": 7.07}}}, "structure": {"cell": {"a": 3.802, "b": 4.335, "c": 10.688}, "sites": [["La", "1a", 0, 0, 0], ["La", "1b", 0, 0.5, 0.2759], ["La", "1c", 0.5, 0, 0.5206], ["Y", "1d", 0.5, 0.5, 0.7842], ["Ni", "1a", 0, 0, 0.7254], ["Ni", "1b", 0, 0.5, 0.5859], ["Ni", "1c", 0.5, 0, 0.2136], ["Ni", "1d", 0.5, 0.5, 0.0666]], "relaxed_in": "r²SCAN", "starting_structure": "a guess, made by putting other elements into another crystal's structure, and relaxing or resizing it with learned potentials"}, "ground_state": {"method": "r²SCAN", "program": "our DFT code", "energy_above_hull_meV_per_atom": 8, "magnetic_order": "none"}, "notes_on_the_results": {"notes": ["At Y, Ni1, Ni2, Ni3 and Ni4, a coarser mesh of k-points may change the gradient by up to a quarter, or by 0.04 × 10²¹ V/m² where it is small.", "Where the asymmetry is near 1, Vzz's sign and axis say little."]}, "run_times": {"this_property": ["Our DFT code, r²SCAN single point with electric field gradients, 2 runs (8 atoms): 31 s (1,080 k-points) and 55 s (2,240 k-points) on 16 vCPUs (AMD EPYC)."]}}